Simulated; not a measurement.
{"formula": "Y3Co6Sn5", "space_group": "Immm", "property": "altermagnetism and spin splitting", "method": {"name": "r²SCAN", "program": "dft", "known_error": "Its classing of a given order agreed with a second analysis for all 137 antiferromagnets in our tests, so it is as sure as the calculated order and structure."}, "notes": ["The values leave out spin–orbit coupling.", "The remaining notes are on the crystal's structure and ground state.", "r²SCAN puts the magnetic metals Cr, Fe and Co too low in energy beside many of their compounds, so one that has been made can seem unstable, most of all where that element is among its competing phases.", "r²SCAN can give a metal moments that are too large, or that the real one lacks, and can choose the wrong order."], "structure": {"cell": {"a": 4.243, "b": 9.806, "c": 12.527}, "sites": [["Y", "2a", 0, 0, 0], ["Y", "4i", 0, 0, 0.3174], ["Co", "4h", 0, 0.2063, 0.5], ["Co", "8l", 0, 0.2745, 0.1075], ["Sn", "2d", 0.5, 0, 0.5], ["Sn", "8l", 0, 0.3443, 0.3222]], "relaxed_in": "r²SCAN", "starting_structure": "a calculated one from the Materials Project"}, "values": {"is_altermagnet": false, "largest_spin_moment_within_a_sphere_μB": 1.9, "best_other_order_less_best_altermagnet_meV_per_magnetic_atom": -104}, "ground_state": {"method": "r²SCAN", "program": "dft", "energy_above_hull_meV_per_atom": 62, "magnetic_order": "antiferromagnetic"}, "notes_on_the_results": {"notes": ["In the calculated order, spins are parallel out to 4.05 Å, and opposed in all of the Co2–Co2 pairs at 4.18 Å and in none of the Co1–Co1 pairs at 4.24 Å. An element's sites are numbered as they come in the structure. The real crystal's pattern can be another.", "It isn't an altermagnet, since a translation takes one spin's atoms to the other's, which makes the two spins' bands the same at every k-point. Of the orders that were searched, the best altermagnet lies 104 meV per Co higher. That compares the best order of each sort on the structure and k-points of the search's rougher runs, and so leaves out what each gains by relaxing."]}}